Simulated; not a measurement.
{"formula": "Mg4MnN4", "space_group": "P-1", "property": "orbital make-up of the electronic states", "method": {"name": "r²SCAN, with Löwdin's projections of the states", "program": "our DFT code", "known_error": "In our tests on 61 crystals, our DFT code and VASP agreed within 0.05 eV on a centre and 1 point on a share nine times in ten, but another choice of orbitals often changes a share by 10 to 60% of itself, and typically moves a centre by 0.1 eV, or by 0.3 for an early metal's d and 0.7 for a metal's p."}, "notes": ["Our DFT code projects the states on free atoms' orbitals, made orthogonal by Löwdin's method, and our own script averages over energy, so counts and shares are approximate.", "A shell's centre is the mean energy of the middle 80% of its filled states, over all its element's atoms, and its marks are the means around their 10% and 90% points. Its count includes its share of the bonds, so a formally empty shell has one too.", "What a shell has below the lowest energy that is counted, as in the 2s bands of N, O and F, is left out, so its count can be short.", "Energies are from the valence-band top, and states are counted down to −12 eV. A shell may have gaps between its marks, so its centre is a mean and needn't be a level. Weight in a distant band can pull a mark far out, and the centre too.", "The shares of the highest filled and the lowest empty state are means over any states that are degenerate with them. Those within 0.3 eV can differ, since a flatter band nearby can outweigh that state.", "The rest of the states lies in shells that aren't named, such as most elements' outer s, or in no orbital, as between the atoms. Most metals' empty p shells aren't projected on, so their neighbours' counts and shares take in part of that weight.", "The remaining notes are on the crystal's structure and ground state.", "r²SCAN can choose the wrong magnetic order, or give one to a crystal that really has none."], "caution": "The crystal's structure or ground state is in some doubt; see the notes after the results.", "structure": {"cell": {"a": 5.278, "b": 5.355, "c": 8.112, "alpha": 73.09, "beta": 83.66, "gamma": 69.48}, "sites": [["Mg", "2i", 0.2159, 0.3405, 0.294], ["Mg", "2i", 0.2424, 0.5558, 0.9199], ["Mg", "2i", 0.2402, 0.9784, 0.0847], ["Mg", "2i", 0.2529, 0.752, 0.4947], ["Mn", "2i", 0.233, 0.1047, 0.7287], ["N", "2i", 0.0149, 0.2997, 0.879], ["N", "2i", 0.016, 0.9106, 0.6983], ["N", "2i", 0.3243, 0.327, 0.5333], ["N", "2i", 0.4906, 0.8051, 0.8892]], "relaxed_in": "r²SCAN", "starting_structure": "a calculated one from the Materials Project"}, "values": {"filled_shells": {"Mn 3d": {"electrons_per_atom": 5.1, "centre_eV": -3.89, "lower_mark_eV": -5.9, "upper_mark_eV": -0.9}, "N 2p": {"electrons_per_atom": 4.8, "centre_eV": -3.69, "lower_mark_eV": -5.7, "upper_mark_eV": -1.8}}, "shares_within_0.3_eV_of_the_valence_band_top_percent": {"N 2p": 49, "Mn 3d": 38, "the rest": 13}, "shares_within_0.3_eV_of_the_conduction_band_bottom_percent": {"Mn 3d": 46, "N 2p": 37, "the rest": 17}, "shares_of_the_highest_filled_state_percent": {"N 2p": 52, "Mn 3d": 35, "the rest": 13}, "shares_of_the_lowest_empty_state_percent": {"Mn 3d": 53, "N 2p": 30, "the rest": 17}}, "ground_state": {"method": "r²SCAN", "program": "our DFT code", "energy_above_hull_meV_per_atom": 126, "magnetic_order": "antiferromagnetic"}, "notes_on_the_results": {"notes": ["The remaining notes are on the crystal's structure and ground state.", "Without a U, the gap in r²SCAN of a compound with moments on an open d shell can be several times too narrow."]}, "run_times": {"this_property": ["Our DFT code, r²SCAN single point with density of states (18 atoms, 144 k-points, 924-point k-mesh for the density of states, spin-polarised): 3.5 min on 16 vCPUs (AMD EPYC)."]}}